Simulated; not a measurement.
{"formula": "Cs2CuCl3F", "space_group": "Immm", "property": "magnetic ground state among collinear orders", "method": {"name": "r²SCAN+rVV10", "program": "dft", "known_error": "On insulators without a U in our tests, it told rightly whether a magnet has a net moment or is an antiferromagnet in 124 of 135, missed measured ordered moments by 0.4 μB on average, and gave an order to 9 of 22 that really have none. Its competing phases and elements may have used any of our builds. Put on one zero, their energies agreed within 0.13 meV per atom in nine of ten, but about one magnetic run in fifty ended in another state."}, "notes": ["The moments are spins alone, and a site's is that within a sphere whose radius is about 0.4 of its atom's shortest bond.", "A label such as Cl2 counts that element's sites, in the structure's order.", "Without a U, the gap in r²SCAN+rVV10 of a compound with moments on an open d shell can be several times too narrow."], "caution": "Some of these results are doubtful; see the notes after them.", "structure": {"cell": {"a": 4.625, "b": 5.302, "c": 15.552}, "sites": [["Cs", "4i", 0, 0, 0.3696], ["Cu", "2a", 0, 0, 0], ["Cl", "2b", 0, 0.5, 0.5], ["Cl", "4i", 0, 0, 0.1451], ["F", "2d", 0.5, 0, 0.5]], "relaxed_in": "r²SCAN+rVV10", "starting_structure": "a calculated one from the Alexandria database"}, "values": {"magnetic_order": "antiferromagnetic", "kind_of_order_is_decided_in_this_method": true, "net_moment_μB_per_formula_unit": 0.0, "site_moments_μB": {"Cu": [0.48, -0.48], "Cl2": [0.06, -0.06]}, "list_of_orders_from_another_structure_or_filling": [{"order": "the ground state's order (spins opposed in all of the Cu–Cu pairs at 4.58 Å, all at 5.38 Å and half at 8.50 Å)", "energy_meV_per_magnetic_atom": -101}, {"order": "spins opposed in all of the Cu–Cu pairs at 4.58 Å, none at 5.38 Å and half at 8.50 Å", "energy_meV_per_magnetic_atom": -101}, {"order": "no moments", "energy_meV_per_magnetic_atom": -23}, {"order": "spins opposed in none of the Cu–Cu pairs at 4.58 Å, all at 5.38 Å and half at 8.50 Å (0.2 μB on Cu)", "energy_meV_per_magnetic_atom": -0.2}, {"order": "parallel spins (0.1 μB on Cu)", "energy_meV_per_magnetic_atom": 0}]}, "ground_state": {"method": "r²SCAN+rVV10", "program": "dft", "energy_above_hull_meV_per_atom": 84}, "notes_on_the_results": {"notes": ["By their coarse meshes of k-points, the list's energies can be several meV off.", "The runs in the list of orders had another structure, spin state or filling of the orbitals than the ground state, so their energies don't measure the coupling of its spins.", "Spins are opposed in all of the Cu–Cu pairs at 4.62 Å and in all at 5.30 Å. The spins form alternating (110) layers, 3.5 Å apart. The pairs that Cl bridges at over 140° are Cu–Cl–Cu at 4.62 Å (180°), all opposed.", "This is the lowest state found from 11 collinear starts. The list's distances and energies, per Cu, are from rougher runs with fewer k-points, on the structure to which parallel spins first relaxed. With the two compared states relaxed and with the full k-points, this state lies 52 meV per Cu below parallel spins. The list leaves out further states, from −0.2 up. In the list, the states at −23, −0.2 and 0 are metals.", "This order's structure is far from that of the state with which it's compared, and no relaxation from it ended with parallel spins, so their difference needn't be a coupling of the spins.", "Parallel spins gain 37 meV per Cu when they are relaxed from the opposed order's symmetrised structure, with the net moment held at 1 μB in the primitive cell, instead of the 0.2 that they had reached freely. That shifts atoms by up to 0.30 Å, and the gain includes any tilts or other moves that come with it. The comparison of the orders is with that state."]}}